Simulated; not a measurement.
{"formula": "ZnCoF4", "space_group": "C2/c", "property": "Bader charges", "method": {"name": "r²SCAN+U (U = 2.3 eV on Co), with Bader's analysis of the density", "program": "our DFT code", "known_error": "In our tests on over 100 crystals, our DFT code's and VASP's mean charges of an element differed by 0.01 e in the median, and by about 0.3 e at most, in perchlorates, where our DFT code's match a calculation with all the electrons."}, "notes": ["A Bader charge is not an oxidation state: in a salt it's usually smaller, and in an alloy it also counts how the atoms share the space.", "Our own script averages the atoms' charges, and gives any maximum of the density on a bond between two like atoms of a non-metal or metalloid to those atoms.", "The remaining notes are on the crystal's structure and ground state.", "In our tests on five chlorides and bromides, the gap in r²SCAN with a U was up to 1.5 eV too narrow. We have tested no fluoride, whose gap may be several eV too narrow.", "r²SCAN+U can choose the wrong magnetic order, or give one to a crystal that really has none."], "caution": "The crystal's structure or ground state is in some doubt; see the notes after the results.", "structure": {"cell": {"a": 10.962, "b": 5.178, "c": 5.006, "beta": 112.91}, "sites": [["Zn", "4e", 0, 0.2149, 0.25], ["Co", "4c", 0.25, 0.25, 0], ["F", "8f", 0.1134, 0.0735, 0.6562], ["F", "8f", 0.1383, 0.4285, 0.2032]], "relaxed_in": "r²SCAN+U (U = 2.3 eV on Co)", "starting_structure": "a calculated one from the Alexandria database"}, "values": {"mean_charges_e": {"Zn": 1.53, "Co": 1.57, "F": -0.77}, "mean_basin_volumes_Å3": {"Zn": 8.7, "Co": 9.6, "F": 11.8}}, "ground_state": {"method": "r²SCAN+U", "program": "our DFT code", "energy_above_hull_meV_per_atom": 68, "magnetic_order": "antiferromagnetic"}, "notes_on_the_results": {"notes": ["The remaining notes are on the crystal's structure and ground state.", "The crystal's relaxation moved far from the starting structure.", "Another structure of this formula, one from Alexandria in space group P2_1/c, lies 68 meV per atom below the crystal."]}, "run_times": {"this_property": ["Our DFT code, r²SCAN+U single point with Bader charges (24 atoms, 150 k-points, spin-polarised): 45 s on 16 vCPUs (Intel Xeon)."]}}